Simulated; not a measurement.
{"film": "amorphous In–Ga oxide (In:Ga = 1:5)", "defect": "an oxygen vacancy", "method": "Plane-wave PAW DFT in VASP 6.6.1, with the potentials In_d, Ga_d_GW, Zn, O and H, at 450 eV, in a periodic amorphous cell of about 72 metal atoms, made self-consistent at the one k-point (¼, ¼, ¼). Each run begins with a rough one in PBEsol, which in a charged cell gives a BRMIX warning, as it starts from neutral atoms. Every run is a single point at a structure that r²SCAN relaxed in our DFT code, in a cell that a learned potential had quenched. A defect's structure is a minimum from a search about one site. It needn't be the lowest there, nor its charge the stable one. The cell has one defect for about 100 O, and a uniform background cancels any charge. Its O are matched to the perfect film's by the least movement, which also names any vacant site, and a distance from the defect is from the nearest of that site and its H. r²SCAN and LAK are meta-GGAs, and HSE06 is a screened hybrid. A shift is a core electron's binding energy, as XPS sees it, less its element's mean in the perfect cell. An initial-state shift has no hole, and is that of the depth of r²SCAN's 1s level, for the metals too. A shift with the hole comes from the cost in total energy of taking an electron from one atom's O 1s, In 3d, Ga 2p or Zn 2p shell and out of the cell, while the valence electrons relax, without spin, and the atoms and the other core electrons are held. That cost less the 1s level's depth is set against its mean over eight O, or two atoms of that metal, drawn at random from the perfect cell, and the difference is added to the initial-state shift. A defect's cell is aligned with the perfect one on the levels of the half of the atoms that lie furthest from the defect. The atoms described are any hydroxyl's O, the nearest metal to any H on metal and, where electrons are trapped, the nearby metal or pair of metals whose spheres gain most s electrons in r²SCAN. Beside an H, those must also match the metals that hold the electrons in our DFT code. If that leaves no O or no metal, the most changed one is added, which is that within 4 Å whose 1s level the defect moves most, up or down. In, Ga and Zn count as bonded to O within 2.65, 2.35 and 2.5 Å, and to H within 2.45, 2.2 and 2.25, and H to O within 1.3.", "film's_making": "The film is modelled by 8 cubic, periodic and stoichiometric cells of 180 atoms, with no surface and no hydrogen of their own. A learned potential cooled each from a melt, at 10 K/ps from 1,900 to 700 K, at no pressure. r²SCAN relaxed the cells to zero pressure, though a cube keeps a shear stress of about 1 GPa, and aged them: it put a vacancy (neutral, and +2) or a proton at each O, or a hydride beside each metal atom, relaxed, undid that and relaxed again, and kept any form that was over 0.04 eV lower with no O–O or metal–metal bond. A wider search can still find lower ones. A sputtered or ALD film isn't made so, and its structure may differ.", "known_errors": "An initial-state shift can have the wrong sign beside a defect: in our first 450 or so defects, r²SCAN's hole added 0.4 to 1.0 eV at a hydroxyl, and took 0.3 to 1.0 eV from a metal with trapped electrons, 0.2 ± 0.1 from a hydride's metal and 0.1 ± 0.2 from an O beside a vacancy. Beside a charged defect that was alone, with no free carriers, the shifts would be roughly 0.2 eV higher for each positive charge and lower for each negative one, which can be 100% of them, and that isn't added. The few drawn atoms leave the zero of the shifts with a hole unsure by about 0.04 eV, or 8% of a shift of 0.5 eV. In five defects' cells, a cutoff of 600 eV or four k-points moved r²SCAN's shifts by at most 0.01 eV, or 2% of their mean size. Between gases, such shifts were within about 5% of those of PySCF with all electrons, though each metal had only two or three gases. No larger cell was tried, and no second code has repeated a film.", "lab_check": "Against hydroxyls' measured O 1s shifts in eight crystalline hydroxides and oxyhydroxides, r²SCAN's were 14% (0.16 eV) off on average, mostly too small, which passes our bar of 25%. LAK's and HSE06's were 12% off. In amorphous InGaZnO₄, ZnGa₂O₄ and ZnAl₂O₄, seven separations of O 1s from a metal's line, less the same in that metal's own oxide, were 92% (0.23 eV) off in r²SCAN, which misses that bar, though the sources themselves scatter by 0.1 to 0.3 eV. The shifts of metal–metal bonds in GaSe and InSe had the right sign and were 33% too small, but are too few for a test. No shift at a vacancy or a hydride was checked.", "series": "XPS shifts: oxygen vacancies in amorphous In–Ga oxide (In:Ga = 1:5)", "cell": {"name": "cell 2, site 177", "atoms_with_no_defect": "In12 Ga60 O108", "side_Å": 12.98, "film's_density_g/cm³": 5.5}, "charge": "0", "metals_about_the_vacant_site_in_the_perfect_film": "InGa2", "atoms_within_4_Å_of_the_defect_or_described_below,_by_their_numbers_in_this_cell,_xyz_in_Å": "the vacant site: 0.00 0.00 0.00; In 4: 0.42 1.07 1.00; Ga 65: -1.76 0.01 -0.05; Ga 27: 1.98 -1.45 0.41; O 130: 2.68 -0.11 -0.75; O 142: -1.90 1.77 1.00; O 171: 2.21 -0.01 1.76; O 116: -2.00 -1.02 1.80; O 99: 0.75 -2.38 1.54; O 121: 1.59 2.69 0.12; O 136: -2.58 -1.64 -0.66; O 80: 1.64 -2.53 -1.13; O 103: -0.28 1.08 3.06; O 114: -2.82 1.13 -1.19; O 89: 0.32 2.03 -2.61; Ga 49: -0.78 -2.17 2.50; Ga 39: 1.74 2.78 -1.73; Ga 46: -1.87 2.01 2.81; Ga 59: 0.56 0.71 -3.83", "atoms": [{"line": "O 1s of atom 130", "is": "the most changed O within 4 Å", "neighbours_(and_how_many_O_each_metal_has)": "Ga at 1.91 Å (5 O), In at 2.12 Å (6 O), In at 2.13 Å (5 O)", "from_the_defect_Å": 2.78, "in_the_perfect_film": "Ga at 1.93 Å (4 O), Ga at 2.17 Å (6 O), In at 2.21 Å (6 O), In at 2.22 Å (5 O)", "moved_from_there_Å": 0.37, "initial-state_shift_in_r²SCAN_eV": -0.19, "of_which_the_change_from_the_perfect_film_eV": -0.56, "shift_with_the_hole_eV": {"r²SCAN": -0.59, "LAK": -0.59, "HSE06": -0.59}}, {"line": "In 3d of atom 4", "is": "a metal with a share of the trapped electrons", "neighbours": "O at 2.18, 2.18, 2.23 and 2.42 Å; nearest metal Ga at 2.64 Å", "from_the_defect_Å": 1.52, "in_the_perfect_film": "O at 2.10, 2.10, 2.15, 2.24, 2.25 and 2.32 Å; nearest metal Ga at 2.92 Å", "moved_from_there_Å": 0.65, "s_electrons_gained_in_r²SCAN": 0.15, "initial-state_shift_in_r²SCAN_eV": 0.46, "of_which_the_change_from_the_perfect_film_eV": 0.38, "shift_with_the_hole_eV": {"r²SCAN": -0.05, "LAK": -0.03, "HSE06": -0.1}}, {"line": "Ga 2p of atom 65", "is": "a metal with a share of the trapped electrons", "neighbours": "O at 1.91, 1.94, 2.05 and 2.14 Å; nearest metal In at 2.64 Å", "from_the_defect_Å": 1.76, "in_the_perfect_film": "O at 1.84, 1.90, 1.92, 2.02 and 2.05 Å; nearest metal Ga at 3.07 Å", "moved_from_there_Å": 0.15, "s_electrons_gained_in_r²SCAN": 0.09, "initial-state_shift_in_r²SCAN_eV": 0.28, "of_which_the_change_from_the_perfect_film_eV": 0.26, "shift_with_the_hole_eV": {"r²SCAN": -0.29, "LAK": -0.35, "HSE06": -0.3}}], "other_atoms_within_4_Å": {"columns": "the atom (and its neighbours), its distance from the defect in Å, its initial-state shift in r²SCAN, and the change in that from the perfect film, in eV", "rows": ["Ga 27 (5 O, was 6 O) 2.48 -0.14 0.00", "O 142 (InGa3) 2.78 -0.37 -0.39", "O 171 (In2Ga2) 2.83 0.24 -0.10", "O 116 (Ga3) 2.88 0.24 -0.17", "O 99 (Ga3) 2.93 -0.03 0.20", "O 121 (InGa2) 3.12 0.72 0.37", "O 136 (Ga3) 3.13 0.23 0.02", "O 80 (InGa2) 3.22 -0.15 -0.16", "O 103 (InGa2) 3.26 -0.17 -0.20", "O 114 (Ga3) 3.26 -0.35 -0.10", "O 89 (InGa2) 3.33 0.75 0.14", "Ga 49 (4 O) 3.40 0.10 0.02", "Ga 39 (4 O) 3.70 0.29 0.08", "Ga 46 (4 O) 3.93 -0.09 -0.31", "Ga 59 (4 O) 3.94 -0.18 0.06"]}, "initial-state_shifts_in_r²SCAN_of_the_cell's_107_O": {"mean_change_from_the_perfect_film_of_the_11_within_4_Å_eV": -0.09, "greatest_eV": {"here": 1.08, "at_the_same_sites_in_the_perfect_film": 1.13}, "number_over_+0.8_eV": {"here": 2, "at_the_same_sites_in_the_perfect_film": 2}}, "mean_seconds_for_one_hole_on_16_vCPUs,_with_the_last_two_starting_from_r²SCAN's_orbitals": {"the start in PBEsol": 230, "r²SCAN": 356, "LAK": 476, "HSE06": 2457}, "run_times": ["r²SCAN ground state, with core levels and field gradients, in VASP, 2 runs (179 to 180 atoms): 622 to 826 s each on 16 vCPUs (AMD EPYC, Intel Xeon).", "single points with a core hole in r²SCAN, then LAK, then HSE06, in VASP, 3 runs (179 atoms): 3,104 to 3,743 s each on 16 vCPUs (AMD EPYC, Intel Xeon).", "LAK ground state, with core levels and field gradients, in VASP (179 atoms): 1,062 s on 16 vCPUs (AMD EPYC).", "HSE06 ground state, with core levels and field gradients, in VASP (179 atoms): 2,646 s on 16 vCPUs (AMD EPYC)."]}